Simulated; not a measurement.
{"fragment": "CH3N(CH)CH2CH2N(CH3)CH3", "formula": "C6H14N2", "face": "CoAl(110)", "about": "Part of a network of reactions for the thermal atomic layer deposition of CoAl on itself. The slab was cut from the crystal at rev-vdW-DF2's lattice (a = 2.839 Å), and is 6.2 Å thick, with its lowest 50% of atoms held and Al and Co outermost. It's the face that NiAl and RhAl have lowest in rev-vdW-DF2, and its surface energy is 5% above that of CoAl's own lowest, (210), at the middle of the film's range of chemical potentials. In rev-vdW-DF2's tests of this slab with Cl, CO and an adatom, a finer k-mesh than the energies' moved an energy of adsorption by up to 0.02 eV (0.8%), a wider cell (where the site was the same) by 0.006 eV (0.3%), and more held layers by 0.04 eV (1.9%), where the percentages are of those energies' mean size. The clean slab has no moment in rev-vdW-DF2, but r²SCAN+rVV10 has a magnetic state that is 41 meV an atom lower, which isn't used.", "method": "Plane-wave PAW DFT. rev-vdW-DF2 made the structures and vibrations, from starts that learned potentials proposed, and r²SCAN+rVV10, optB88-vdW and RPBE are single points on those structures. optB88-vdW is close kin to rev-vdW-DF2, so their agreement shows little, and RPBE has no dispersion, so it binds large fragments too weakly. A star marks what is adsorbed. Each fragment is alone in its cell on a clean face, where a film that grows is crowded and rough. Energies are electronic, with no zero-point energy unless they say so. The slab is Al32Co32, with its lowest 32 atoms held, in a cell of 0.91 nm² by 25 Å, with a dipole correction. Its k-mesh is 2×2 shifted for structures and 3×3 shifted for energies, which are extrapolated from a Gaussian smearing of 0.2 eV. Each energy had a search for lower electronic states. rev-vdW-DF2's also tested for a magnet, and the other methods have spin only where it found one. Free molecules and solids were relaxed in rev-vdW-DF2 too, in cells and meshes of their own, and each method has one cutoff for them and the slab. Atoms count as bonded within 1.22 times the sum of their covalent radii plus 0.1 Å, and hollows of different stacking aren't told apart. Wavenumbers are with the slab held still, so by the reduced mass the stretch of a bond to one of its atoms is too low, by up to about half where that atom is much the lighter.", "search": "The learned potential PET-MAD relaxed 112 starts, which were made by docking it at random sites. It then tried 96 changes to the lowest. Another learned potential relaxed 144 more starts. DFT relaxed 5 of the proposed structures.", "known_errors": ["Against 9 binding energies of H, O and small molecules on Ru, Rh and Ir, derived from measurements, the mean absolute error was 0.33 eV (29% of the mean size) in rev-vdW-DF2, 0.49 (43%) in r²SCAN+rVV10, 0.33 (29%) in optB88-vdW and 0.29 (25%) in RPBE. In rev-vdW-DF2, all of them were too strong. RPBE's error is mostly that of NH₃ and two alkanes, which it binds too weakly or not at all. In rev-vdW-DF2, 7 differences between them of over 0.2 eV (0.61 on average) were 25% off, and 100% had the right sign. So rev-vdW-DF2 missed our pass mark (0.2 eV and 25%, with differences under 50% off and 85% right in sign). Trends between faces are barely tested. No measured case had a halogen, a precursor or a large ligand, or was on Mo or a compound.", "A random 75 early fragments were searched again, about three times as hard and from another seed. In rev-vdW-DF2 that found a state over 0.1 eV lower (3% of a mean formation energy) in 6 of them, by at most 0.8 eV. The larger ones among them had had about 50 to 65 starts on PET-MAD, where later ones have 112."], "first_starts_that_became_something_else_on_PET-MAD": {"CH3N(C)CH2CH2N(CH3)CH3* + H*": 34}, "formation_energy_eV": {"reaction": "6 CH4(g) + 2 NH3(g) → CH3N(CH)CH2CH2N(CH3)CH3* + 8 H2(g)", "rev-vdW-DF2": 4.97, "r²SCAN+rVV10": 5.58, "optB88-vdW": 4.97, "RPBE": 7.81, "range": "2.84 eV, 49% of their mean size (0.61 eV without RPBE)", "signs": "agree"}, "in_rev-vdW-DF2": {"bonded": "C to 1 Al and 2 Co; H to 1 Co", "bonds_to_the_slab_Å": {"C1–Co(s)": [1.86, 1.97], "C1–Al(s)": [2.53], "H2–Co(s)": [1.55]}, "own_bonds_Å": {"C1–H2": 1.29, "C1–N3": 1.36, "N3–C4": 1.46, "N3–C8": 1.46, "C8–C11": 1.53, "C11–N14": 1.48, "N14–C15": 1.47, "N14–C19": 1.47}, "bader_charge_e": -0.5, "bader_charges_e": {"C1": -0.1, "N3": -1.08, "C4": 0.33, "C8": 0.32, "C11": 0.32, "N14": -0.99, "C15": 0.3, "C19": 0.29}, "work_function_eV": {"clean": 5.0, "with_it": 3.21}, "d_band_centre_of_the_bonded_atoms_when_clean_eV": -0.72, "largest_move_of_a_slab_atom_Å": 0.24, "wavenumbers_cm-1": "50 60 73 95 105 118 166 177 210 249 277 283 295 319 362 417 429 443 467 555 639 755 787 904 952 1001 1010 1060 1065 1075 1088 1104 1145 1152 1213 1230 1258 1284 1343 1354 1366 1378 1391 1405 1414 1421 1424 1427 1434 1437 1444 1456 2011 2836 2840 2853 2901 2913 2954 2959 2960 2969 2976 3008 3022 3026", "poses_and_their_eV_above_it_on_the_structures_mesh": [["C to 1 Al and 2 Co; H to 1 Co", 0.0], ["C to 1 Al and 2 Co; H to 1 Co", 0.08]], "structure_Å": "C1 0.00 0.00 1.32; H2 -0.63 -1.12 1.47; N3 0.15 0.27 2.64; C4 -0.47 -0.52 3.71; H5 -1.34 0.02 4.12; H6 0.26 -0.69 4.52; H7 -0.79 -1.49 3.32; C8 0.79 1.52 3.07; H9 0.12 2.01 3.80; H10 0.84 2.15 2.17; C11 2.18 1.44 3.68; H12 2.16 0.96 4.69; H13 2.48 2.49 3.84; N14 3.22 0.79 2.86; C15 4.54 1.33 3.22; H16 5.31 0.85 2.60; H17 4.77 1.15 4.29; H18 4.57 2.41 3.02; C19 3.23 -0.66 3.10; H20 3.46 -0.88 4.17; H21 2.27 -1.11 2.84; H22 4.00 -1.13 2.46; Al(s) -1.78 1.16 -0.06; Co(s) 0.69 0.94 -0.14; Co(s) -0.79 -1.15 -0.07"}, "doubts": ["Some of these results are doubtful; see the notes after them."], "notes_on_the_results": {"doubts": ["In DFT 3 of its 5 starts didn't stay whole, and the lowest of those became CH3N(C)CH2CH2N(CH3)CH3* + H*, so this minimum may be a high and short-lived one, whose energy is no guide to how strongly the face binds it."]}, "run_times": ["a search for a fragment's poses with the learned potential PET-MAD (86 atoms): 526 s on 16 vCPUs (Intel Xeon).", "relaxations with a learned potential, and not DFT (86 atoms): 29 s on one shared H100.", "rev-vdW-DF2 relaxation of a slab, 6 runs (64 to 86 atoms): 17 to 539 s each on 16 vCPUs (AMD EPYC, Intel Xeon).", "rev-vdW-DF2 single point on a slab, with a search for lower electronic states, 3 runs (64 to 86 atoms): 11 to 646 s each on 16 vCPUs (AMD EPYC, Intel Xeon).", "r²SCAN+rVV10 single point on a slab, with a search for lower electronic states, 2 runs (64 to 86 atoms): 66 to 104 s each on 16 vCPUs (AMD EPYC).", "optB88-vdW single point on a slab, with a search for lower electronic states, 2 runs (64 to 86 atoms): 23 to 37 s each on 16 vCPUs (AMD EPYC).", "RPBE single point on a slab, with a search for lower electronic states, 2 runs (64 to 86 atoms): 18 to 114 s each on 16 vCPUs (AMD EPYC, Intel Xeon).", "rev-vdW-DF2 force constants of an adsorbate by finite differences in the DFT code, 4 runs (86 atoms): 308 to 336 s each on 16 vCPUs (AMD EPYC)."]}